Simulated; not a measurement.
{"formula": "C24H22FeN4O2", "space_group": "P-1", "property": "band gap", "method": {"name": "HSE06, without phonons or spin–orbit coupling, but for the values that name the coupling", "program": "dft", "known_error": "In our tests on crystals of molecules or rare-gas atoms, HSE06's gap was 2 to 4.6 eV narrower than our G₀W₀'s and 3.8 narrower than one measured band gap, though 0.3 above one edge of absorption."}, "notes": ["If this gap lies between the filled and the empty d levels of Fe, HSE06 may overstate it, since in pyrite it sets such levels over 1 eV farther apart than GW does (Zhang and Jiang, 2021, Front. Chem. 9, 747972).", "Coordinates of k are in the reciprocal axes of the conventional cell."], "values": {"band_gap_eV": 4.39, "gap_type": "indirect, but nearly direct", "valence_top_at": "zone-boundary point k = (0, 0, 0.5)", "conduction_bottom_at": "zone-boundary point k = (0.5, 0.5, 0.5)", "least_direct_gap_eV": 4.41, "least_direct_gap_at": "zone-boundary point k = (0.5, 0.5, 0.5)", "band_gap_with_spin_orbit_eV": 4.37}, "structure": {"cell": {"a": 6.317, "b": 7.755, "c": 9.729, "alpha": 84.7, "beta": 88.94, "gamma": 85.15}, "sites": [["N", "2i", 0.0527, 0.8865, 0.3684], ["N", "2i", 0.2757, 0.3377, 0.6846], ["H", "2i", 0.0621, 0.1785, 0.6731], ["H", "2i", 0.0661, 0.6618, 0.1273], ["H", "2i", 0.0853, 0.6948, 0.5296], ["H", "2i", 0.1769, 0.4731, 0.3478], ["H", "2i", 0.181, 0.5396, 0.803], ["H", "2i", 0.2337, 0.269, 0.0686], ["H", "2i", 0.2528, 0.8654, 0.5385], ["H", "2i", 0.3216, 0.0052, 0.7967], ["H", "2i", 0.4069, 0.8312, 0.0442], ["H", "2i", 0.4004, 0.1494, 0.5617], ["H", "2i", 0.475, 0.3254, 0.2222], ["Fe", "1a", 0, 0, 0], ["C", "2i", 0.005, 0.8908, 0.819], ["C", "2i", 0.0763, 0.2243, 0.0726], ["C", "2i", 0.0823, 0.739, 0.0302], ["C", "2i", 0.1253, 0.0286, 0.2984], ["C", "2i", 0.1868, 0.7813, 0.4693], ["C", "2i", 0.2159, 0.924, 0.8562], ["C", "2i", 0.2626, 0.8298, 0.9863], ["C", "2i", 0.3122, 0.4802, 0.7453], ["C", "2i", 0.3297, 0.5281, 0.3378], ["C", "2i", 0.3628, 0.6788, 0.3985], ["C", "2i", 0.435, 0.2619, 0.6136], ["C", "2i", 0.4948, 0.4464, 0.2654], ["O", "2i", 0.2908, 0.0897, 0.3289]], "relaxed_in": "r²SCAN+rVV10", "starting_structure": "a measured one from the Crystallography Open Database"}, "ground_state": {"method": "r²SCAN+rVV10", "program": "dft", "energy_above_hull_meV_per_atom": 198, "band_gap_eV": 2.8, "magnetic_order": "none"}, "notes_on_the_results": {"notes": ["The gap with spin–orbit coupling is HSE06's, less the 0.02 eV that the coupling takes from the gap in r²SCAN on this structure.", "The remaining notes are on the crystal's structure and ground state.", "Its volume ends 5% smaller than in the measured structure from which it began. The calculation leaves out thermal and zero-point expansion."]}, "run_times": {"this_property": ["HSE06 single point with band energies (53 atoms, 24 k-points, bands at 4 k-points): 24 s on 32 vCPUs (AMD EPYC).", "r²SCAN single point, 2 runs (53 atoms): 7 s (24 k-points) and 16 s (80 k-points) on 16 vCPUs (AMD EPYC).", "r²SCAN single point with band energies, 2 runs (53 atoms, 24 k-points): 11 s (bands at 29 k-points) and 19 s (bands at 106 k-points) on 16 vCPUs (AMD EPYC).", "r²SCAN+SOC single point with band energies (53 atoms, 24 k-points, with a search for the band edges over many further k-points): 26 s on 16 vCPUs (AMD EPYC).", "Together these used 34 vCPU-minutes.", "Of these, the runs added for a study of the band edges with spin–orbit coupling (methods run: r²SCAN, r²SCAN+SOC) used 21 vCPU-minutes.", "A calculation may also rest on runs that weren't added for it."]}}